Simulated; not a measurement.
{"formula": "Cs3AcO3", "space_group": "Imma", "property": "orbital make-up of the electronic states", "method": {"name": "r²SCAN+rVV10, with Löwdin's projections of the states", "program": "our DFT code", "known_error": "In our tests on 61 crystals, our DFT code and VASP agreed within 0.05 eV on a centre and 1 point on a share nine times in ten, but another choice of orbitals often changes a share by 10 to 60% of itself, and typically moves a centre by 0.1 eV, or by 0.3 for an early metal's d and 0.7 for a metal's p."}, "notes": ["Our DFT code projects the states on free atoms' orbitals, made orthogonal by Löwdin's method, and our own script averages over energy, so counts and shares are approximate.", "A shell's centre is the mean energy of the middle 80% of its filled states, over all its element's atoms, and its marks are the means around their 10% and 90% points. Its count includes its share of the bonds, so a formally empty shell has one too.", "What a shell has below the lowest energy that is counted, as in the 2s bands of N, O and F, is left out, so its count can be short.", "Energies are from the valence-band top, and states are counted down to −12 eV, or −17 for Cs 5p. A shell may have gaps between its marks, so its centre is a mean and needn't be a level. Weight in a distant band can pull a mark far out, and the centre too.", "The shares of the highest filled and the lowest empty state are means over any states that are degenerate with them. Those within 0.3 eV can differ, since a flatter band nearby can outweigh that state.", "The empty d shell of Cs isn't projected on, so the other atoms' shares take in part of that weight.", "The d shell of Ac is wide enough to take in part of the neighbours' states, so its weight in the filled states can be too high.", "The f shell of Ac is empty in the free atom, so its count is mixed in from other states, and its weight in the filled states depends much on the projection.", "r²SCAN puts the empty f levels of Ac too low, so their share of the lowest empty states can be too high.", "These states are calculated without spin–orbit coupling, which would split Cs 5p.", "The remaining notes are on the crystal's structure and ground state.", "The gap in r²SCAN+rVV10 is typically 20 to 30% too narrow, by our tests.", "With spin–orbit coupling a gap in r²SCAN+rVV10 is usually too narrow, so it needn't be nearer the real one than the gap without."], "caution": "Some of these results are doubtful; see the notes after them.", "structure": {"cell": {"a": 7.656, "b": 8.142, "c": 12.172}, "sites": [["Cs", "4e", 0, 0.25, 0.225], ["Cs", "8f", 0.2573, 0, 0], ["Ac", "4e", 0, 0.25, 0.7781], ["O", "4e", 0, 0.25, 0.9725], ["O", "8g", 0.25, 0.554, 0.25]], "relaxed_in": "r²SCAN+rVV10", "starting_structure": "a calculated one from the Alexandria database"}, "values": {"filled_shells": {"Cs 5p": {"electrons_per_atom": 5.9, "centre_eV": -8.72, "lower_mark_eV": -9.5, "upper_mark_eV": -8.2}, "Ac 6d": {"electrons_per_atom": 1.3, "centre_eV": -1.56, "lower_mark_eV": -5.5, "upper_mark_eV": -0.8}, "Ac 5f": {"electrons_per_atom": 0.5, "centre_eV": -1.56, "lower_mark_eV": -7.8, "upper_mark_eV": -0.4}, "O 2p": {"electrons_per_atom": 5.0, "centre_eV": -1.16, "lower_mark_eV": -1.8, "upper_mark_eV": -0.4}}, "shares_within_0.3_eV_of_the_valence_band_top_percent": {"O 2p": 88, "Ac 5f": 2, "Ac 6d": 1, "the rest": 9}, "shares_within_0.3_eV_of_the_conduction_band_bottom_percent": {"Ac 6d": 7, "Ac 5f": 3, "O 2p": 2, "the rest": 88}, "shares_of_the_highest_filled_state_percent": {"O 2p": 89, "Ac 5f": 2, "the rest": 9}, "shares_of_the_lowest_empty_state_percent": {"Ac 6d": 7, "Ac 5f": 3, "the rest": 90}}, "ground_state": {"method": "r²SCAN+rVV10", "program": "our DFT code", "energy_above_hull_meV_per_atom": 46, "magnetic_order": "none"}, "notes_on_the_results": {"notes": ["The highest energy at which Cs 5p holds most of the states is −7.95 eV, and the next band begins 5.80 eV above that.", "The rest of the states lies in shells that aren't named, such as most elements' outer s, or in no orbital, as between the atoms. At the conduction-band bottom it is so large that the named shells are a poor description. Most metals' empty p shells aren't projected on, so their neighbours' counts and shares take in part of that weight."]}, "run_times": {"this_property": ["Our DFT code, r²SCAN+rVV10 single point with density of states (14 atoms, 4×4×4 k-mesh, 9×9×9 k-mesh for the density of states): 91 s on 16 vCPUs (Intel Xeon)."]}}